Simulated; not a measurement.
{"formula": "Ga3AlN4", "space_group": "Cm", "property": "Seebeck coefficient against doping and temperature", "of": {"carriers": "holes"}, "method": {"name": "Boltzmann equation at a constant relaxation time, on HSE06's bands with spin–orbit coupling, as our own script fitted them to its levels and r²SCAN's", "program": "The DFT code and BoltzTraP2 26.3.1"}, "notes": ["BoltzTraP2 interpolated the bands from 252 k-points that symmetry leaves distinct, and misses further points near the edges by about 1 meV.", "Each mass is that of one parabolic band with as many holes and the same conductivity or Seebeck coefficient.", "The values without an axis are for grains of all orientations side by side. In so low a symmetry the axes are the conductivity's principal ones, which are found anew at each doping and temperature.", "While one sign of carrier conducts, the coefficient depends on how the relaxation time changes with energy, and not on its length. The second set of values has scattering in proportion to the density of states, which in doped crystals missed measurements by more, nearly always falling short, and sometimes had the wrong sign.", "Doping only moves the Fermi level in the static crystal's bands, which is crude at 10²¹ per cm³. Phonon drag and polarons are left out, and whether the crystal can be so doped or so heated isn't calculated.", "The remaining notes are on the crystal's structure and ground state.", "The gap in r²SCAN is typically 20 to 30% too narrow, by our tests."], "caution": "Some of these results are doubtful; see the notes after them.", "structure": {"cell": {"a": 11.647, "b": 3.164, "c": 5.477, "beta": 118.05}, "sites": [["Ga", "2a", 0, 0, 0], ["Ga", "2a", 0.2487, 0, 0.5817], ["Ga", "2a", 0.498, 0, 0.4964], ["Al", "2a", 0.7482, 0, 0.0808], ["N", "2a", 0.1908, 0, 0.1837], ["N", "2a", 0.4379, 0, 0.7712], ["N", "2a", 0.6879, 0, 0.6937], ["N", "2a", 0.9332, 0, 0.2651]], "relaxed_in": "r²SCAN", "starting_structure": "an ordered model of a disordered alloy, made by putting other elements into a structure from the Materials Project or the Crystallography Open Database and relaxing it with the learned potential PET-OMat"}, "values": {"net_doping_per_cm3": [1e+18, 1e+19, 1e+20, 1e+21], "seebeck_coefficient_microvolt_per_K": {"300 K": [624, 428, 241, 89], "600 K": [727, 529, 333, 152], "900 K": [780, 582, 384, 195]}, "seebeck_coefficient_with_scattering_by_density_of_states_microvolt_per_K": {"300 K": [530, 336, 170, 63], "600 K": [662, 464, 274, 114], "900 K": [725, 527, 331, 153]}, "seebeck_coefficient_by_axis_microvolt_per_K": {"best conducting": {"300 K": [602, 406, 226, 88], "600 K": [719, 521, 327, 151], "900 K": [778, 580, 383, 196]}, "second": {"300 K": [641, 443, 251, 89], "600 K": [731, 532, 336, 152], "900 K": [781, 583, 385, 195]}, "third": {"300 K": [638, 441, 250, 90], "600 K": [732, 534, 337, 152], "900 K": [781, 582, 385, 193]}}, "conductivity_over_relaxation_time_1e18_per_ohm_m_s": {"300 K": [0.017, 0.17, 1.7, 18], "600 K": [0.017, 0.17, 1.7, 18], "900 K": [0.018, 0.18, 1.8, 18]}, "conductivity_over_relaxation_time_by_axis_1e18_per_ohm_m_s": {"best conducting": {"300 K": [0.021, 0.21, 1.9, 18], "600 K": [0.019, 0.19, 1.9, 18], "900 K": [0.019, 0.19, 1.9, 19]}, "second": {"300 K": [0.016, 0.16, 1.6, 18], "600 K": [0.017, 0.17, 1.7, 18], "900 K": [0.017, 0.17, 1.8, 18]}, "third": {"300 K": [0.015, 0.15, 1.5, 17], "600 K": [0.016, 0.16, 1.6, 17], "900 K": [0.017, 0.17, 1.7, 17]}}, "fermi_level_below_the_valence_band_top_eV": {"300 K": [-0.11, -0.05, 0.02, 0.13], "600 K": [-0.29, -0.17, -0.05, 0.11], "900 K": [-0.49, -0.31, -0.13, 0.08]}, "conductivity_mass_in_electron_masses": {"300 K": [1.6, 1.6, 1.7, 1.6], "600 K": [1.6, 1.6, 1.6, 1.6], "900 K": [1.6, 1.6, 1.6, 1.6]}, "seebeck_mass_in_electron_masses": {"300 K": [2.8, 2.8, 2.9, 3.1], "600 K": [3.0, 3.1, 3.1, 3.1], "900 K": [3.1, 3.1, 3.1, 3.1]}, "highest_power_factor_over_relaxation_time_1e10_W_per_m_K2_s": {"300 K": 14, "600 K": 41, "900 K": 67}, "doping_at_that_power_factor_per_cm3": {"300 K": 6e+20, "600 K": 1e+21, "900 K": 1e+21}, "seebeck_coefficient_at_that_power_factor_microvolt_per_K": {"300 K": 117, "600 K": 152, "900 K": 195}, "gap_of_these_bands_eV": 3.73}, "ground_state": {"method": "r²SCAN", "program": "dft", "energy_above_hull_meV_per_atom": 4, "magnetic_order": "none"}, "notes_on_the_results": {"notes": ["The bands are r²SCAN's, corrected by a fit to HSE06's own levels at 70 k-points. Near the edges the fit misses a point that is left out of it by about 1 meV, on average.", "The bands have a gap of 3.73 eV, against a gap of 2.90 eV in r²SCAN with spin–orbit coupling.", "Within 0.3 eV of their top, the valence bands have maxima at Γ (one valley), at Γ (one valley, 0.03 eV lower) and at Γ (one valley, 0.04 eV lower).", "The highest power factor is sought among the dopings of 10¹⁷ to 10²¹ per cm³ that give the coefficient the carriers' own sign, and leave the Fermi level within 0.5 eV of the gap. At 600 and 900 K it is still rising at one of those limits."], "on_the_method": {"known_error": "In our only tests with gaps over 1 eV in r²SCAN, on three oxides and TiCoSb, whose gaps reach 2.2 eV, it fell short of all 14 measured coefficients, typically by a third."}}, "run_times": {"this_property": ["r²SCAN+SOC single point with band energies, 4 runs (8 atoms, 120 k-points): from 7 s (bands at 25 k-points) to 13 s (bands at 121 k-points) on 16 vCPUs (AMD EPYC), summing to 41 s.", "Gaussian-process model of a hybrid's correction to the bands, 3 runs: 2 to 3 s each on 4 vCPUs, summing to 7 s.", "HSE06+SOC single point with band energies, 2 runs (8 atoms, 72 k-points, light settings): 45 s (bands at 25 k-points) and 46 s (bands at 20 k-points) on 16 vCPUs (AMD EPYC).", "BoltzTraP2, band interpolation and Boltzmann transport (8 atoms, 12 bands, 252 irreducible k-points): 12 s on 4 vCPUs (AMD EPYC).", "BoltzTraP2, band interpolation and search for valleys (8 atoms, 12 bands, 252 irreducible k-points): 8 s on 4 vCPUs (AMD EPYC).", "Together these used 37 vCPU-minutes."]}}